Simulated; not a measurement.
{"formula": "Cu3SF2", "space_group": "Imm2", "property": "Bader charges", "method": {"name": "r²SCAN, with Bader's analysis of the density", "program": "our DFT code", "known_error": "In our tests on over 100 crystals, our DFT code's and VASP's mean charges of an element differed by 0.01 e in the median, and by about 0.3 e at most, in perchlorates, where our DFT code's match a calculation with all the electrons."}, "notes": ["Sites are numbered by element in the order of the structure's list, and are given only where an element's atoms differ by 0.05 e or more.", "A Bader charge is not an oxidation state: in a salt it's usually smaller, and in an alloy it also counts how the atoms share the space.", "Our own script averages the atoms' charges, and gives any maximum of the density on a bond between two like atoms of a non-metal or metalloid to those atoms.", "Electrons between the atoms, as in an electride, count as an atom's unless the density has a maximum there."], "values": {"mean_charges_e": {"Cu": 0.79, "S": -0.79, "F": -0.79}, "charges_of_unlike_sites_e": {"Cu1": 0.58, "Cu2": 0.89}, "mean_basin_volumes_Å3": {"Cu": 11.6, "S": 17.4, "F": 11.6}}, "structure": {"cell": {"a": 4.305, "b": 10.86, "c": 3.215}, "sites": [["Cu", "2a", 0, 0, 0], ["Cu", "4d", 0, 0.3469, 0.1287], ["S", "2b", 0, 0.5, 0.6336], ["F", "4d", 0, 0.2209, 0.6267]], "relaxed_in": "r²SCAN", "starting_structure": "a calculated one from the Alexandria database"}, "ground_state": {"method": "r²SCAN", "program": "our DFT code", "energy_above_hull_meV_per_atom": 101, "magnetic_order": "none"}, "run_times": {"this_property": ["Our DFT code, r²SCAN single point with Bader charges (6 atoms, 1,125 k-points): 63 s on 4 vCPUs (Intel Xeon)."]}}